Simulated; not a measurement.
{"material": "monolayer ZrSe₂ on Ir(100)", "family": "contacts to monolayer semiconductors", "design": {"channel": "ZrSe2", "contact": "Ir", "face": "(100)"}, "system": "monolayer ZrSe₂ on Ir(100)", "channel": "ZrSe₂", "contact": "Ir", "contact_structure": "fcc", "contact_face": "(100)", "method": "One unstrained sheet on a slab of the contact, relaxed in r²SCAN+rVV10 by our DFT code, with 0.1 eV of Gaussian smearing, from a structure that the learned potential PET-MAD had chosen and relaxed. The free sheet's HSE06 band edges, with spin–orbit shifts from r²SCAN in VASP, are placed by the electrostatic potential at the sheet's innermost atoms. The values are the cells' weighted mean.", "check_against_measurements": {"summary": "Against published spectra of 18 monolayers on clean conductors (such as those of Bruix et al.), hole barriers were 0.20 eV off (root mean square, and 0.64 at worst), and the change from one channel to another 0.13 eV off, while three monolayer transistors' electron barriers (Xing et al. and Liu et al.) were 0.16 to 0.63 eV under the calculated ones. The change from one contact to another is much less sure: in those spectra it was 0.23 eV off, no better than predicting no change (0.20), and in devices, mostly of thicker flakes that were calculated as one sheet, it was 0.34 eV off against 0.42, a gain that rests on one laboratory's series, with only 5 of 14 large calculated changes measured at half their size or more. One more measured contact gave no result, as its relaxation didn't settle. A later comparison, with one spectrum each of MoSSe, WSSe, PtTe₂, phosphorene, arsenene and PbI₂ (such as that of Sakano et al.), was worse: their hole barriers were 0.38 eV off (0.73 for phosphorene), and a change of channel 0.41 eV, against 0.73 for predicting none. Beyond those, only the dichalcogenides of Mo and W, PtSe₂, InSe and GaSe were compared. The other properties, the metallic compounds and most of the other contacts weren't.", "properties": {"electron barrier": {"bar": "missed, with an error of 0.23 eV in a change of contact in spectra, against 0.20 for predicting no change, though it met the bar in devices and, over all the spectra, for a change of channel", "least_change_taken_as_resolved": "0.45 eV"}, "hole barrier": {"bar": "missed, with an error of 0.23 eV in a change of contact in spectra, against 0.20 for predicting no change, though it met the bar in devices and, over all the spectra, for a change of channel", "least_change_taken_as_resolved": "0.45 eV"}}, "failed": {"a barrier's change between two contacts, against spectra": "an error in a change of 0.23 eV, against a bar of 0.40 and 0.20 for predicting no change, though it beat that against devices"}}, "limits": "This is an ideal, clean and static contact to an undoped sheet, unlike a metal that is evaporated straight onto one. The free sheet's edges are moved rigidly, which leaves out the contact's screening of the gap and the mixing of their states. Barriers read from transistors can be far lower. Only pure Fe, Co and Ni have spin, and no charge density wave is looked for, though a contact's free top layer can relax into one. The sheet can shift one thin slab's work function by up to about 0.3 eV.", "caution": "Some of these results are doubtful; see the notes after them.", "definitions": "The electron barrier is the sheet's conduction edge less the Fermi level, and the hole barrier the Fermi level less its valence edge. The spacing is between the two facing planes of atoms. The work of separation parts the two without letting either relax.", "free_sheet": {"structure": "1T", "lattice_A": [3.792, 3.792], "ionisation_energy_eV": 6.015, "electron_affinity_eV": 4.972}, "values": {"electron_barrier_eV": 0.752, "hole_barrier_eV": 0.29, "work_function_of_slab_underside_eV": 5.739, "vacuum_level_change_on_adding_sheet_eV": -0.587, "rigid_work_of_separation_J_per_m2": 2.549, "spacing_between_outer_planes_A": 2.387}, "cells": [{"contact_thickness": "5 planes", "contact_strains": [0.0281, -0.0107], "area_A2": 37.36, "weight": 0.5, "values": {"electron_barrier_eV": 0.744, "hole_barrier_eV": 0.298, "work_function_of_slab_underside_eV": 5.749, "vacuum_level_change_on_adding_sheet_eV": -0.6, "rigid_work_of_separation_J_per_m2": 2.523, "spacing_between_outer_planes_A": 2.39}, "largest_force_eV_per_A": 0.017, "structure_from_learned_potential": {"cell_A": [[3.792, 0.0, 0.0], [-1.896, 9.853, 0.0], [0.0, 0.0, 27.274]], "symbols": ["Zr", "Se", "Se", "Zr", "Se", "Se", "Zr", "Se", "Se", "Ir", "Ir", "Ir", "Ir", "Ir", "Ir", "Ir", "Ir", "Ir", "Ir", "Ir", "Ir", "Ir", "Ir", "Ir", "Ir", "Ir", "Ir", "Ir", "Ir", "Ir", "Ir", "Ir", "Ir", "Ir"], "positions_A": [[3.8, -0.766, 17.111], [3.792, 1.659, 20.162], [5.694, 1.116, 16.77], [5.69, 2.825, 18.886], [5.689, 5.141, 20.274], [7.581, 3.835, 17.105], [3.797, 6.034, 18.637], [3.8, 8.586, 19.057], [5.686, 6.509, 16.778], [1.897, 1.967, 14.505], [0.001, -0.012, 14.5], [1.897, 5.903, 14.485], [0.0, 3.935, 14.596], [0.001, 7.919, 14.574], [0.0, 1.97, 12.685], [1.896, 0.0, 12.685], [0.0, 5.912, 12.685], [1.896, 3.941, 12.685], [1.896, 7.882, 12.685], [1.896, 1.97, 10.746], [0.0, 0.0, 10.746], [1.896, 5.912, 10.746], [0.0, 3.941, 10.746], [0.0, 7.882, 10.746], [0.0, 1.97, 8.808], [1.896, 0.0, 8.808], [0.0, 5.912, 8.808], [1.896, 3.941, 8.808], [1.896, 7.882, 8.808], [1.896, 1.97, 7.0], [0.0, 0.0, 7.0], [1.896, 5.912, 7.0], [0.0, 3.941, 7.0], [0.0, 7.882, 7.0]]}, "structure_after_dft": {"cell_A": [[3.792, 0.0, 0.0], [-1.896, 9.853, 0.0], [0.0, 0.0, 27.274]], "symbols": ["Zr", "Se", "Se", "Zr", "Se", "Se", "Zr", "Se", "Se", "Ir", "Ir", "Ir", "Ir", "Ir", "Ir", "Ir", "Ir", "Ir", "Ir", "Ir", "Ir", "Ir", "Ir", "Ir", "Ir", "Ir", "Ir", "Ir", "Ir", "Ir", "Ir", "Ir", "Ir", "Ir"], "positions_A": [[3.791, -0.662, 17.084], [3.788, 1.744, 20.166], [5.687, 1.19, 16.786], [5.684, 2.913, 18.901], [5.684, 5.228, 20.252], [7.58, 3.904, 17.118], [3.787, 6.13, 18.634], [3.79, 8.663, 19.053], [5.682, 6.608, 16.765], [1.897, 1.965, 14.485], [-0.0, -0.018, 14.466], [1.897, 5.89, 14.476], [0.001, 3.929, 14.56], [0.001, 7.917, 14.51], [0.0, 1.97, 12.677], [1.896, 0.0, 12.677], [0.0, 5.912, 12.677], [1.896, 3.941, 12.677], [1.896, 7.882, 12.677], [1.896, 1.97, 10.752], [0.0, 0.0, 10.752], [1.896, 5.912, 10.752], [0.0, 3.941, 10.752], [0.0, 7.882, 10.752], [0.0, 1.97, 8.814], [1.896, 0.0, 8.814], [0.0, 5.912, 8.814], [1.896, 3.941, 8.814], [1.896, 7.882, 8.814], [1.896, 1.97, 7.025], [0.0, 0.0, 7.025], [1.896, 5.912, 7.025], [0.0, 3.941, 7.025], [0.0, 7.882, 7.025]]}}, {"contact_thickness": "6 planes", "contact_strains": [0.0281, -0.0107], "area_A2": 37.36, "weight": 0.5, "values": {"electron_barrier_eV": 0.761, "hole_barrier_eV": 0.282, "work_function_of_slab_underside_eV": 5.729, "vacuum_level_change_on_adding_sheet_eV": -0.573, "rigid_work_of_separation_J_per_m2": 2.575, "spacing_between_outer_planes_A": 2.385}, "largest_force_eV_per_A": 0.023, "structure_from_learned_potential": {"cell_A": [[3.792, 0.0, 0.0], [-1.896, 9.853, 0.0], [0.0, 0.0, 29.193]], "symbols": ["Zr", "Se", "Se", "Zr", "Se", "Se", "Zr", "Se", "Se", "Ir", "Ir", "Ir", "Ir", "Ir", "Ir", "Ir", "Ir", "Ir", "Ir", "Ir", "Ir", "Ir", "Ir", "Ir", "Ir", "Ir", "Ir", "Ir", "Ir", "Ir", "Ir", "Ir", "Ir", "Ir", "Ir", "Ir", "Ir", "Ir", "Ir"], "positions_A": [[1.895, 6.764, 20.804], [1.897, 9.079, 22.193], [3.79, 7.776, 19.024], [3.797, 9.976, 20.557], [3.8, 12.526, 20.978], [5.686, 10.451, 18.699], [1.904, 13.03, 19.033], [1.894, 15.449, 22.079], [3.798, 14.909, 18.689], [1.897, 2.007, 16.494], [0.001, -0.008, 16.406], [1.897, 5.907, 16.425], [0.001, 3.928, 16.42], [-0.0, 7.876, 16.515], [0.0, 1.97, 14.602], [1.896, 0.0, 14.602], [0.0, 5.912, 14.602], [1.896, 3.941, 14.602], [1.896, 7.882, 14.602], [1.896, 1.97, 12.679], [0.0, 0.0, 12.679], [1.896, 5.912, 12.679], [0.0, 3.941, 12.679], [0.0, 7.882, 12.679], [0.0, 1.97, 10.738], [1.896, 0.0, 10.738], [0.0, 5.912, 10.738], [1.896, 3.941, 10.738], [1.896, 7.882, 10.738], [1.896, 1.97, 8.81], [0.0, 0.0, 8.81], [1.896, 5.912, 8.81], [0.0, 3.941, 8.81], [0.0, 7.882, 8.81], [0.0, 1.97, 7.0], [1.896, 0.0, 7.0], [0.0, 5.912, 7.0], [1.896, 3.941, 7.0], [1.896, 7.882, 7.0]]}, "structure_after_dft": {"cell_A": [[3.792, 0.0, 0.0], [-1.896, 9.853, 0.0], [0.0, 0.0, 29.193]], "symbols": ["Zr", "Se", "Se", "Zr", "Se", "Se", "Zr", "Se", "Se", "Ir", "Ir", "Ir", "Ir", "Ir", "Ir", "Ir", "Ir", "Ir", "Ir", "Ir", "Ir", "Ir", "Ir", "Ir", "Ir", "Ir", "Ir", "Ir", "Ir", "Ir", "Ir", "Ir", "Ir", "Ir", "Ir", "Ir", "Ir", "Ir", "Ir"], "positions_A": [[1.891, 6.868, 20.809], [1.89, 9.182, 22.158], [3.786, 7.857, 19.025], [3.786, 10.084, 20.539], [3.786, 12.615, 20.964], [5.68, 10.562, 18.668], [1.891, 13.144, 18.994], [1.891, 15.55, 22.072], [3.788, 14.995, 18.697], [1.896, 2.002, 16.424], [0.001, -0.021, 16.387], [1.896, 5.904, 16.397], [-0.0, 3.925, 16.379], [0.0, 7.871, 16.474], [0.0, 1.97, 14.586], [1.896, 0.0, 14.586], [0.0, 5.912, 14.586], [1.896, 3.941, 14.586], [1.896, 7.882, 14.586], [1.896, 1.97, 12.667], [0.0, 0.0, 12.667], [1.896, 5.912, 12.667], [0.0, 3.941, 12.667], [0.0, 7.882, 12.667], [0.0, 1.97, 10.755], [1.896, 0.0, 10.755], [0.0, 5.912, 10.755], [1.896, 3.941, 10.755], [1.896, 7.882, 10.755], [1.896, 1.97, 8.832], [0.0, 0.0, 8.832], [1.896, 5.912, 8.832], [0.0, 3.941, 8.832], [0.0, 7.882, 8.832], [0.0, 1.97, 7.038], [1.896, 0.0, 7.038], [0.0, 5.912, 7.038], [1.896, 3.941, 7.038], [1.896, 7.882, 7.038]]}}], "notes_on_the_results": {"notes": ["a bond in the sheet has changed by over 10%, so the barriers only say where the free sheet's edges would lie"]}, "run_times": ["starting structure from the learned potential PET-MAD, 2 runs (34 to 39 atoms): 53 s each on 16 vCPUs (AMD EPYC).", "r²SCAN+rVV10 relaxation in our DFT code, 2 runs (34 to 39 atoms): 181 to 187 s each on 16 vCPUs (AMD EPYC, Intel Xeon).", "r²SCAN+rVV10 single point in our DFT code, 2 runs (34 to 39 atoms): 80 to 108 s each on 16 vCPUs (AMD EPYC, Intel Xeon).", "r²SCAN+rVV10 single points on the whole and its two parts in our DFT code, 2 runs (34 to 39 atoms): 63 to 165 s each on 16 vCPUs (AMD EPYC, Intel Xeon)."]}